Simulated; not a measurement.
{"material": "amorphous Ge₄₃Se₅₇", "family": "selector and phase-change alloys", "design": {"base": "Ge", "second": "Se", "second_percent": 57, "third": null, "third_percent": 0, "fourth": null, "fourth_percent": 0}, "nominal_atomic_percent": {"Ge": 43.0, "Se": 57.0}, "method": "A learned potential (a NEP) cooled 6 melts of about 100 atoms (starting temperature 1200 K) at 0.7 K/ps, under 0.3 GPa, and another, PET-MAD, annealed them. r²SCAN+rVV10 then relaxed each glass's atoms and volume at 0 K. The melts were cooled under a load, which was chosen to bring six trial glasses near their measured densities. So fast a quench leaves more disorder than a real glass has, and the composition may really crystallise or unmix. VASP then calculated the cells in r²SCAN+rVV10 at one k-point, without spin. A cell counts as relaxed if no force is over 0.15 eV/Å. A learned potential proposes how the ions follow a strain or a field, and directions in which it slides are pinned. That can leave one cell's modulus a fifth too high. The moduli are Voigt's averages, an upper bound. Neighbours are counted within 0.4 Å of the sum of their covalent radii but not across four-membered rings, and their means are over the atoms. The mean bond length averages each kind of bond's median. The formation energy is from the elements' crystals and molecules, whose runs had their own cutoff and k-meshes, with no correction. The electrons' responses are plain r²SCAN's. The spectrum is of independent electrons on a finer mesh, with the empty bands raised by HSE06's shift. Tauc's line is fitted where α is 100,000 to 400,000 per cm. The index is at 1550 nm, from that spectrum alone. The index leaves out the defects' absorption, below the Tauc gap or under 0.25 eV in r²SCAN. A nearly gapless cell's index can be a fifth from the others'.", "check_against_measurements": {"summary": "Against measurements on chalcogenide films and glasses, this method's mean error, and its root-mean-square error in a change, were: density 3% low and 4% (32 cases, and 1 with no value); Young's modulus 14% low and 20% (32 cases); index 7% high and 11% (18 cases); dielectric constant κ 4% high and 24% (8 cases, and 2 with no value); Tauc gap 22% low and 29% (27 cases). Over amorphous materials of all sorts, they were 1% high and 2% for 50 bond lengths, and 1% high and 13% for 53 coordination numbers. Between like materials the Tauc gap did no better than predicting no change. There were too few cases to judge dielectric constant κ. No formation energy or thermal conductivity was compared.", "properties": {"density": {"bar": "met", "least_change_taken_as_resolved": "10%"}, "Young's modulus": {"bar": "missed, with an error in a change of 20%, against a bar of 13% and 44% for predicting no change", "least_change_taken_as_resolved": "22%"}, "refractive index": {"bar": "missed, with an error in a change of 11%, against a bar of 3.5% and 22% for predicting no change", "least_change_taken_as_resolved": "13%"}, "mean bond length": {"bar": "missed, with an error in a change of 2.7% among films, against a bar of 2% and 22% for predicting no change", "least_change_taken_as_resolved": "4%"}, "mean coordination number": {"bar": "missed, with an error in a change of 13% (15% among films), against a bar of 10% and 69% for predicting no change", "least_change_taken_as_resolved": "17%"}}, "failed": {"Tauc gap, between like materials": "an error in a change of 29%, against a bar of 9% and 24% for predicting no change"}}, "remarks": ["Tauc's line is fitted to the cells' mean r²SCAN spectrum of independent electrons, raised by that much, where α is 100,000 to 400,000 cm⁻¹."], "density_g_per_cm3": {"mean": 4.59, "standard_error": 0.029, "cells": 6}, "youngs_modulus_gpa": {"mean": 24.679, "standard_error": 1.043, "cells": 6}, "refractive_index": {"mean": 3.022, "standard_error": 0.036, "cells": 4}, "static_dielectric_constant": {"mean": 16.135, "standard_error": 1.168, "cells": 4}, "tauc_gap_ev": {"mean": 1.198, "standard_error": 0.065, "cells": 4}, "mean_coordination": {"mean": 2.837, "standard_error": 0.012, "cells": 6}, "mean_bond_length_angstrom": {"mean": 2.448, "standard_error": 0.007, "cells": 6}, "formation_energy_ev_per_atom": {"mean": -0.162, "standard_error": 0.002, "cells": 6}, "reuss_lower_bound_on_youngs_modulus_gpa": 22.667, "neighbours": {"Ge": {"Ge": {"number": 0.426, "median_distance_angstrom": 2.543}, "Se": {"number": 3.085, "median_distance_angstrom": 2.442}}, "Se": {"Ge": {"number": 2.327, "median_distance_angstrom": 2.442}}}, "spectrum": {"note": "Near and below the gap it includes the defect states that so fast a quench leaves.", "photon_energy_ev": [0.2, 0.7, 1.2, 1.7, 2.2, 2.7, 3.2, 3.7, 4.2], "epsilon_2": [0.0, 0.0, 0.35, 1.85, 4.254, 6.335, 7.741, 8.882, 10.212]}, "notes_on_the_results": {"remarks": ["HSE06's highest filled and lowest empty levels at Γ, which may be a defect's, lie 1.56, 1.06, 1.17, 1.38 eV apart in the cells. It puts the six levels on each side of the gap 0.44 eV further apart, on average, than r²SCAN does.", "The cells' own indices are 2.969, 3.126, 3.013, 2.980, and those cells' mean density is 4.592 g/cm³."]}, "run_times": ["melt and quench on a learned NEP in LAMMPS, and an anneal on PET-MAD-S 1.6, 6 runs (100 atoms): 814 to 898 s each on 4 vCPUs (Intel Xeon).", "r²SCAN+rVV10 relaxation in VASP, 6 runs (100 atoms): 328 to 1,260 s each on 16 vCPUs (AMD EPYC, Intel Xeon).", "r²SCAN response to a field in VASP, 4 runs (100 atoms): 1,115 to 2,307 s each on 16 vCPUs (AMD EPYC, Intel Xeon).", "r²SCAN+rVV10 force constants in VASP, 4 runs (100 atoms): 398 to 4,824 s each on 16 vCPUs (AMD EPYC, Intel Xeon).", "r²SCAN+rVV10 elastic constants in VASP, 6 runs (100 atoms): 654 to 1,059 s each on 16 vCPUs (AMD EPYC, Intel Xeon).", "HSE06 levels in VASP, 4 runs (100 atoms): 117 to 226 s each on 16 vCPUs (AMD EPYC, Intel Xeon).", "r²SCAN optical spectrum in VASP, 4 runs (100 atoms): 336 to 565 s each on 16 vCPUs (AMD EPYC, Intel Xeon)."]}